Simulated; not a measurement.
{"formula": "Fe5NiPt4", "space_group": "Pmmm", "property": "magnetic moments under pressure", "method": {"name": "r²SCAN, from cells of slightly less and more volume with the shape and atoms relaxed, at 0 K", "program": "dft", "known_error": "In our tests of r²SCAN on three strongly magnetic metals, the net moment's fall with pressure was within 12% of the measured one in two of them, but three times too small in YFe₂, and in 29 crystals whose d ln m/d ln V was 1 or more, another meta-GGA found no magnetic order in half, and typically differed by a factor of two in the rest."}, "notes": ["The values leave out spin–orbit coupling.", "The remaining notes are on the crystal's structure and ground state.", "r²SCAN puts the magnetic metals Cr, Fe and Co too low in energy beside many of their compounds, so one that has been made can seem unstable, most of all where that element is among its competing phases.", "r²SCAN can give a metal moments that are too large, or that the real one lacks, and can choose the wrong order."], "structure": {"cell": {"a": 2.71, "b": 3.673, "c": 13.5}, "sites": [["Fe", "1a", 0, 0, 0], ["Fe", "2q", 0, 0, 0.2059], ["Fe", "2q", 0, 0, 0.4105], ["Ni", "1h", 0.5, 0.5, 0.5], ["Pt", "2t", 0.5, 0.5, 0.1025], ["Pt", "2t", 0.5, 0.5, 0.3085]], "relaxed_in": "r²SCAN", "starting_structure": "a calculated one from the Alexandria database"}, "values": {"log_moment_slope_with_log_volume": 0.38, "hydrostatic_bulk_modulus_GPa": 213}, "ground_state": {"method": "r²SCAN", "program": "dft", "energy_above_hull_meV_per_atom": 15, "magnetic_order": "ferromagnetic"}, "notes_on_the_results": {"notes": ["With 2% less and more volume (steps of 0.02 in ln V), and the shape and atoms relaxed, in the same magnetic order, the pressure changes by +4.45 and −4.06 GPa, which is a bulk modulus of 213 GPa. Each 1% of volume changes a by 0.33%, b by 0.32% and c by 0.34%.", "The integral of the spin density's size, which is 1.98 μB per atom, changes by −0.79% when squeezed and by +0.72% when stretched, so d ln m/d ln V is 0.38. The net moment changes by −0.116 and +0.101 μB per formula unit."]}, "run_times": {"this_property": ["r²SCAN relaxation in a fixed cell, 6 runs (10 atoms, 660 k-points, spin-polarised): from 47 s to 1.8 min (both of those: 3 steps) on 16 vCPUs (Intel Xeon), summing to 6.8 min."]}}